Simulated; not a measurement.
{"formula": "SrMg2Ni9", "space_group": "R-3m", "property": "magnetocrystalline anisotropy and orbital moments", "method": {"name": "r²SCAN with spin–orbit coupling, in the projected form, by second variation, summed by tetrahedra, without the spins' canting", "program": "dft", "known_error": "On 20 ferromagnetic metals in our tests, given their measured structures and orders, it had the measured easy direction for 16 and the anisotropy constant within a factor of two for 10, but another order can reverse its sign. r²SCAN has no unique form for spins that can tilt. On 60 random magnets with small cells, in the DFT code but with smearing, older PAW data and coarser k-meshes, the spin–orbit part in its multicollinear form, which we trust less, differed from the projected form's by a median of 21%, and had the other sign for 6."}, "notes": ["The anisotropy field is 2K/M, the magnetic hardness is √(K/μ₀M²), and the bound on the energy product is for a coercivity as large as that field.", "The anisotropy is for 0 K, and includes the dipolar energy. We haven't tested the orbital moments against measurements.", "An element's sites are numbered as they come in the structure.", "The remaining notes are on the crystal's structure and ground state.", "r²SCAN can give a metal moments that are too large, or that the real one lacks, and can choose the wrong order."], "values": {"anisotropy_constant_MJ_per_m3": 0.28, "anisotropy_energy_meV_per_magnetic_atom": 0.032, "easy_axis": "c", "direction_is_clear_of_the_k_point_error": true, "anisotropy_field_T": 2.6, "magnetic_hardness_parameter": 2.15, "bound_on_the_energy_product_kJ_per_m3": 15, "spin_magnetisation_T": 0.28, "orbital_moments_μB": {"spins along c": {"Ni1": 0.031, "Ni2": 0.045, "Ni3": 0.039}, "spins along a": {"Ni1": 0.031, "Ni2": 0.052, "Ni3": 0.038}}}, "structure": {"cell": {"a": 4.884, "c": 23.397}, "sites": [["Sr", "3a", 0, 0, 0], ["Mg", "6c", 0, 0, 0.1444], ["Ni", "3b", 0, 0, 0.5], ["Ni", "6c", 0, 0, 0.3337], ["Ni", "18h", 0.1651, 0.8349, 0.2483]], "relaxed_in": "r²SCAN", "starting_structure": "a calculated one, made by putting other elements into a structure from the Materials Project or the Crystallography Open Database and relaxing it with the learned potential PET-OMat"}, "ground_state": {"method": "r²SCAN", "program": "dft", "energy_above_hull_meV_per_atom": 33, "magnetic_order": "ferromagnetic"}, "notes_on_the_results": {"notes": ["Spin–orbit coupling is added to the collinear state by second variation. In r²SCAN the spin moments within atomic spheres are Sr −0.03, Mg −0.03, Ni1 0.41, Ni2 0.56, Ni3 0.50 μB.", "The easy axis is c. Spins at right angles to it, along a, cost 0.0317 meV per magnetic atom more, so K = 0.284 MJ/m³, to within about 0.026 from the k-points and how they are summed.", "In meV per magnetic atom, the energy along a less that along c is made of +0.0321 from spin–orbit coupling in second variation with smearing, −0.0010 from removing the smearing and +0.0006 from the dipolar fields between the atoms (without a sample's shape). Half the change in each element's spin–orbit energy is Sr +0.0023, Mg +0.0000, Ni +0.0306. That splits what two elements cause together equally between them, and would add up to the first part if second order were exact.", "Orbital moments are means over a site's atoms, projected on orthogonalised (Löwdin) atomic orbitals, in second variation, and positive where parallel to the atom's spin.", "The dipolar part is summed over the spin density of the run without spin–orbit coupling. It leaves out each atom's field on itself, taking an atom to be all the points that lie nearest to it.", "In its projected form, r²SCAN sees the spin density only along the direction that is being tested, so a tilt of the spins away from that direction has no exchange field. Symmetry lets the spins cant when they lie along some of these directions. The projected form leaves out the energy of that canting, which can exceed the whole anisotropy, and reverse its sign.", "The finest k-mesh has 2,048 points. The directions' energies are summed on it by tetrahedra, which have no smearing but converge more slowly with the k-mesh. The density, the spin and orbital moments and the elements' shares have a Gaussian smearing of 0.1 eV. The PAW data and the cutoff, of 528 eV, are the defaults of the DFT code."]}, "run_times": {"this_property": ["r²SCAN single point (12 atoms, 256 k-points, spin-polarised): 32 s on 4 vCPUs (Intel Xeon).", "NumPy and SciPy, dipolar sum over the spin density: 8 s on 4 vCPUs (Intel Xeon).", "r²SCAN single point with force-theorem magnetic anisotropy, continued from the converged state (12 atoms, 256 k-points, 2,048-point k-mesh for the non-self-consistent bands, spin-polarised): 5.6 min on 4 vCPUs (Intel Xeon).", "Together these used 25 vCPU-minutes."]}}